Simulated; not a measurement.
{"formula": "La2Mg6Sn3", "space_group": "P-62m", "property": "electric field gradients and quadrupole couplings", "method": {"name": "r²SCAN", "program": "dft", "known_error": "In our tests on 74 crystals, 83 quadrupole couplings of various elements lay typically 10% from the measured ones, and within 25% four times in five, though small ones can be far off."}, "notes": ["The gradients are for atoms at rest. Vzz is the tensor's principal value of largest size. A coupling is the size of eQVzz/h, for the isotope's tabulated quadrupole moment Q (Stone, IAEA, INDC(NDS)-0833, 2021). A site's number counts its element's sites in the structure's order.", "Spin–orbit coupling is left out, which can move the gradients at and beside Sn. In our tests it moved some heavy elements' by next to nothing, and Bi's in Bi₂Se₃ by over half."], "caution": "Some of these results are doubtful; see the notes after them.", "structure": {"cell": {"a": 8.585, "c": 4.563}, "sites": [["La", "2c", "1/3", "2/3", 0], ["Mg", "3f", 0.1982, 0, 0], ["Mg", "3g", 0.7191, 0, 0.5], ["Sn", "3g", 0.3924, 0, 0.5]], "relaxed_in": "r²SCAN", "starting_structure": "a calculated one from the Open Quantum Materials Database"}, "values": {"sites": {"La": {"Vzz_1e21_V_per_m2": -4.49, "asymmetry": 0.0, "Vzz_axis": "along c", "isotope": "139La", "quadrupole_coupling_size_MHz": 22.3, "highest_NQR_line_MHz": 4.79}, "Mg1": {"Vzz_1e21_V_per_m2": -0.44, "asymmetry": 0.38, "isotope": "25Mg", "quadrupole_coupling_size_MHz": 2.12, "highest_NQR_line_MHz": 0.618}, "Mg2": {"Vzz_1e21_V_per_m2": -0.51, "asymmetry": 0.1, "isotope": "25Mg", "quadrupole_coupling_size_MHz": 2.45, "highest_NQR_line_MHz": 0.732}, "Sn": {"Vzz_1e21_V_per_m2": 3.39, "asymmetry": 0.83}}}, "ground_state": {"method": "r²SCAN", "program": "dft", "energy_above_hull_meV_per_atom": 25, "magnetic_order": "none"}, "notes_on_the_results": {"notes": ["At Mg1, Mg2 and Sn, a coarser mesh of k-points may change the gradient by up to a quarter, or by 0.04 × 10²¹ V/m² where it is small.", "Where the asymmetry is near 1, Vzz's sign and axis say little."]}, "run_times": {"this_property": ["r²SCAN single point with electric field gradients (11 atoms, 896 k-points): 19 s on 16 vCPUs (AMD EPYC).", "r²SCAN single point with electric field gradients (11 atoms, 396 k-points): 38 s on 4 vCPUs (AMD EPYC).", "Together these used 7.6 vCPU-minutes."]}}